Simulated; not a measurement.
{"formula": "In2TiO5", "space_group": "Pnma", "property": "surface energy and band edges", "of": {"face": "(0 0 1)", "termination": "O, with O at 0.62 Å and Ti at 1.10 Å beneath it as cut"}, "method": {"name": "r²SCAN on a slab, with HSE06 for the band edges that are marked so", "program": "dft", "known_error": "In our tests on ten faces, ionisation energies were on average 0.4 eV off in HSE06 and 0.8 in r²SCAN, and up to 1.1 and 1.7 too low (MgO), and seven faces' affinities 0.3 and 0.4 eV off on average, and up to 0.9 and 1.2; the surface energy is untested."}, "notes": ["The band edges are the crystal's own, and leave out the face's states in the gap.", "The cut parts a slightly buckled plane of atoms, and a face that ends in the whole plane can have very different values.", "The cut breaks 15.7 In–O (2.22 Å) and 7.9 Ti–O (2.27 Å) bonds per nm², for the two new faces together.", "The slab is bare and stoichiometric. A learned potential (PET-OMat) chose its cut and starting positions, from which r²SCAN relaxed it, with its middle held. A reconstruction may have been missed.", "The remaining notes are on the crystal's structure and ground state.", "The gap in r²SCAN is typically 20 to 30% too narrow, by our tests."], "values": {"surface_energy_J_per_m2": 1.39, "ionisation_energy_eV": 7.81, "electron_affinity_eV": 5.06, "ionisation_energy_hse06_eV": 8.52, "electron_affinity_hse06_eV": 4.83, "gap_at_face_eV": 2.32, "filled_surface_states_above_valence_top_eV": 0.43, "tensile_surface_stress_averaged_over_directions_N_per_m": 1.4, "outer_atoms_move_out_from_slab_middle_A": {"O": -0.15}}, "structure": {"cell": {"a": 7.278, "b": 3.5, "c": 14.955}, "sites": [["In", "4c", 0.1, 0.25, 0.0835], ["In", "4c", 0.1725, 0.25, 0.7395], ["Ti", "4c", 0.1088, 0.25, 0.4221], ["O", "4c", 0.241, 0.25, 0.3195], ["O", "4c", 0.3464, 0.25, 0.4957], ["O", "4c", 0.3714, 0.25, 0.1487], ["O", "4c", 0.4265, 0.25, 0.9545], ["O", "4c", 0.4391, 0.25, 0.6756]], "relaxed_in": "r²SCAN", "starting_structure": "a calculated one from the Materials Project", "slab": {"atoms": 64, "thickness_A": 29.9, "surface_cell": {"a": 3.5, "b": 7.28, "gamma": 90.0}}}, "ground_state": {"method": "r²SCAN", "program": "dft", "energy_above_hull_meV_per_atom": 0, "magnetic_order": "none"}, "run_times": {"this_property": ["The learned potential PET-OMat, first guess at the structure, which DFT may not use (32 atoms): 8 s on 4 vCPUs (Intel Xeon).", "The learned potential PET-OMat, screening and relaxations of candidate slabs, 4 runs: from 94 s (at most 128 atoms, 1 face) to 14 min (at most 128 atoms, 13 faces) on 16 vCPUs (AMD EPYC), summing to 24 min.", "r²SCAN relaxation in a fixed cell, 6 runs (cell with vacuum): from 42 s (32 atoms, 15 k-points, 5 steps) to 16 min (96 atoms, 10 k-points, 8 steps) on 16 vCPUs (AMD EPYC), summing to 30 min.", "r²SCAN single point, 6 runs (cell with vacuum): from 22 s (64 atoms, 4 k-points) to 2.7 min (96 atoms, 12 k-points) on 16 vCPUs (AMD EPYC), summing to 7.6 min.", "r²SCAN single point, 6 runs: from 22 s (32 atoms, 8 k-points, cell with vacuum) to 2.2 min (64 atoms, 4 k-points, cell with vacuum) on 4 vCPUs, summing to 4.7 min.", "r²SCAN single point with band energies, 3 runs (cell with vacuum): from 89 s (64 atoms, 18 k-points, bands at 28 k-points) to 12 min (96 atoms, 12 k-points, bands at 23 k-points) on 16 vCPUs (AMD EPYC), summing to 18 min.", "r²SCAN single point with band energies, 2 runs (32 atoms, bands at 1 k-point): 24 s (24 k-points) and 27 s (30 k-points) on 4 vCPUs (AMD EPYC).", "HSE06 single point with band energies (32 atoms, 30 k-points, bands at 3 k-points): 3.6 min on 16 vCPUs (AMD EPYC).", "HSE06 single point, 3 runs (cell with vacuum): from 2.3 min (32 atoms, 8 k-points) to 51 min (64 atoms, 4 k-points) on 16 vCPUs (AMD EPYC), summing to 65 min.", "Together these used 40 vCPU-hours.", "These runs were for 3 cuts of its faces together."]}}